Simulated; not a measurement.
{"formula": "GaAlN2", "space_group": "Pmc2_1", "property": "a calculation that gave no result", "of": {"calculation": "a search for hops in a learned potential", "settings": {"ion": "Al", "by": "interstitial"}}, "method": {"name": "a search for hops in a learned potential, for the crystal as relaxed in r²SCAN", "program": "UPET 0.3.1, and the DFT code"}, "notes": ["The remaining notes are on the crystal's structure and ground state.", "The gap in r²SCAN is typically 20 to 30% too narrow, by our tests."], "caution": "Some of these results are doubtful; see the notes after them.", "structure": {"cell": {"a": 3.145, "b": 5.438, "c": 5.093}, "sites": [["Ga", "2a", 0, 0.1683, 0], ["Al", "2b", 0.5, 0.3342, 0.4995], ["N", "2a", 0, 0.1734, 0.385], ["N", "2b", 0.5, 0.3404, 0.8712]], "relaxed_in": "r²SCAN", "starting_structure": "an ordered model of a disordered alloy, made by putting other elements into a structure from the Materials Project or the Crystallography Open Database and relaxing it with the learned potential PET-OMat"}, "ground_state": {"method": "r²SCAN", "program": "dft", "energy_above_hull_meV_per_atom": 3, "magnetic_order": "none"}, "notes_on_the_results": {"notes": ["No barrier is given for interstitial Al, since the search in the learned potential failed to reach the saddle of a hop that may decide the barrier, and a second search, in PET-OMat, gave no sound path either. So DFT had no sound path to calculate. The search ran in the learned potential PET-MAD, in a supercell of 64 atoms that repeats every 9.8 Å, with the crystal's lattice held. The interstitial and its saddles were then relaxed again in a cell of 256 atoms (14.9 Å), whose energies are given. The potential has no notion of charge. The interstitial can rest in several forms. Form A is at (0.00, 0.50, 0.19), with 4 N at 1.91 to 2.22 Å, 2 more N at 2.31 Å and 2 Ga at 2.35 to 2.59 Å. Form B, which is 0.05 eV higher, is at (0.50, 0.00, 0.21), with 3 N at 1.91 Å and 4 Ga at 2.38 to 2.54 Å. Form C, which is 0.17 eV higher, is a pair of Al atoms 2.50 Å apart that share one Al site. Energies are counted from the interstitial's lowest form. The interstitial's lowest hops are one from form B to form C, of 0.92 Å in the bc plane, with its saddle at 0.22 eV; one from form B to form B, of 3.14 Å along a, at 1.31 eV; one from form A to form A, in which 2 atoms move together, by 2.05 and 2.05 Å, at 1.34 eV; one from form A to form C, in which 3 atoms move together, by 2.64, 2.05 and 0.92 Å, at 1.38 eV; one from form A to form B, of 3.16 Å along ⟨110⟩, at 1.41 eV. Of 28 candidate hops, 26 were followed to a saddle. As the potential relaxes them, without DFT, the hops that it followed to a saddle cross the crystal along a at 1.31 eV, which is at best an upper limit. That figure doesn't count as a value. Halfway along, and roughly relaxed by the potential in the smaller cell, one hop whose saddle wasn't reached lies at 1.19 eV. The search broke down there, so that is no result. Its band had its highest image at 1.81 eV when given up, which is no result either. The search was then repeated with PET-OMat as the potential. As the potential relaxes them, without DFT, the hops that it followed to a saddle cross the crystal along a at 0.71 eV, which fails a check and may be far off. That figure doesn't count as a value. Halfway along, and roughly relaxed by the potential in the smaller cell, one hop whose saddle wasn't reached lies at 1.13 eV. The search broke down there, so that is no result. Its band had its highest image at 41.19 eV when given up, which is no result either. Every barrier, place, length and energy here, but the perfect crystal's, comes from structures that the learned potential relaxed and DFT didn't. Fixed settings of the search for hops, unless a run says otherwise: BFGS relaxes the defect's forms to 0.015 eV/Å or for 150 steps, whichever comes first. A band starts with 5 to 9 images between its ends, and has springs of 1 eV/Å² and the improved tangent. FIRE moves it to 0.3 eV/Å or for 25 steps, and then, with its top image climbing and looser limits for the others, to 0.04 eV/Å or for 80 steps. A band that passes a resting place is split there. A top image that hasn't settled is then moved on its own, by BFGS. A hop is given up if its ends relax to other places, if over 0.12 eV/Å is left on its top image, or if an atom jumps over 2.2 Å between images. In a larger cell BFGS relaxes each form and saddle to 0.01 eV/Å or for 110 steps, with a saddle kept from moving along its band. Any band still running 120 minutes into the search is stopped, and so is any relaxation at 180 minutes. Within one search, any second potential only recalculates the energies, with no atom moved, and its figures aren't given here.", "In hindsight, the atoms don't move in step in the hop whose moves are 2.64, 2.05 and 0.92 Å, though they're said to move together. At the top of its path, at least one of them has under a third of the fastest one's pace, for the length of its move."]}, "run_times": {"this_calculation": ["The learned potential PET-MAD, relaxations and nudged elastic bands for an interstitial's hops (65 atoms, at least 26 paths, minima and saddles relaxed again with 257 atoms): 52 min on 16 vCPUs (Intel Xeon).", "The learned potential PET-OMat, relaxations and nudged elastic bands for an interstitial's hops (65 atoms, at least 9 paths, minima and saddles relaxed again with 257 atoms): 77 min on 16 vCPUs (Intel Xeon).", "Together these used 34 vCPU-hours."]}}